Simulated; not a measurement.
{"formula": "VMo2B2", "space_group": "Cmmm", "property": "Bader charges", "method": {"name": "r²SCAN, with Bader's analysis of the density", "program": "our DFT code", "known_error": "In our tests on over 100 crystals, our DFT code's and VASP's mean charges of an element differed by 0.01 e in the median, and by about 0.3 e at most, in perchlorates, where our DFT code's match a calculation with all the electrons."}, "notes": ["A Bader charge is not an oxidation state: in a salt it's usually smaller, and in an alloy it also counts how the atoms share the space.", "Our own script averages the atoms' charges, and gives any maximum of the density on a bond between two like atoms of a non-metal or metalloid to those atoms.", "Electrons between the atoms, as in an electride, count as an atom's unless the density has a maximum there."], "caution": "The crystal's structure or ground state is in some doubt; see the notes after the results.", "values": {"mean_charges_e": {"V": 0.83, "Mo": 0.39, "B": -0.81}, "mean_basin_volumes_Å3": {"V": 10.2, "Mo": 13.9, "B": 8.2}}, "structure": {"cell": {"a": 3.075, "b": 11.369, "c": 3.116}, "sites": [["V", "2a", 0, 0, 0], ["Mo", "4j", 0, 0.3616, 0.5], ["B", "4i", 0, 0.2056, 0]], "relaxed_in": "r²SCAN", "starting_structure": "a calculated one from the Alexandria database"}, "ground_state": {"method": "r²SCAN", "program": "our DFT code", "energy_above_hull_meV_per_atom": 74, "magnetic_order": "none"}, "notes_on_the_results": {"notes": ["The remaining notes are on the crystal's structure and ground state.", "The crystal lies 74 meV per atom above another structure of this formula, one built by analogy with a form of Mo₂CrB₂, in space group P4/mbm."]}, "run_times": {"this_property": ["Our DFT code, r²SCAN single point with Bader charges (5 atoms, 1,728 k-points): 31 s on 4 vCPUs (Intel Xeon)."]}}